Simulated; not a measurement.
{"formula": "Fe6Ni5Pt", "space_group": "Cmmm", "property": "relaxed structure and formation energy", "method": {"name": "r²SCAN", "program": "dft", "known_error": "On magnetic metals in our tests, it missed measured formation enthalpies by 0.08 eV per atom and volumes by 2% on average. Its competing phases and elements may have used any of our builds. Put on one zero, their energies agreed within 0.13 meV per atom in nine of ten, but about one magnetic run in fifty ended in another state."}, "notes": ["A learned potential took the relaxation's first steps, and DFT finished it. No distortion of lower symmetry was looked for, except any that an order of spins or orbitals brings, so the crystal may be unstable against one.", "The values with spin–orbit coupling rest on a further run, with no atom moved and the spins started along c. All the others leave it out.", "The hull is built from a list of measured and predicted phases of these elements, in the same method. Most of those were relaxed by a learned potential and then loosely by DFT, which in a few left the potential's cell as it was.", "In our tests the cohesive energies of 22 transition metals missed by 0.4 eV per atom on average, and a compound carries its elements' errors in proportion.", "The states at the Fermi level are averaged over about 0.1 eV.", "A label such as Fe1 counts that element's sites, in the structure's order.", "The formation energy is relative to ferromagnetic bcc Fe, ferromagnetic fcc Ni and fcc Pt.", "Our list of phases has no other structure of this formula, so none was compared.", "r²SCAN puts the magnetic metals Cr, Fe and Co too low in energy beside many of their compounds, so one that has been made can seem unstable, most of all where that element is among its competing phases. In our tests, the formation energies of CoSb, Co₂P, Zr₂Co, HfCo₂, FeGe, FeSi and Cr₃Si lay about 0.1 to 0.2 eV per atom above measured ones, but those of Pt's alloys with Cr or Fe (CrPt₃, FePt, FePt₃ and Fe₃Pt) lay about as far below.", "r²SCAN can give a metal moments that are too large, or that the real one lacks, and can choose the wrong order."], "values": {"formation_energy_eV_per_atom": -0.144, "energy_above_hull_meV_per_atom": 8, "cohesive_energy_eV_per_atom": 4.89, "band_gap_eV": 0.0, "states_at_fermi_level_per_eV_per_atom": 0.61, "unenhanced_sommerfeld_coefficient_mJ_per_K2_per_mol_of_atoms": 1.45, "density_g_per_cm3": 9.79, "volume_Å3_per_atom": 11.64, "magnetic_order": "ferromagnetic", "kind_of_order_is_decided_in_this_method": true, "net_moment_μB_per_formula_unit": 21.08, "formation_energy_with_spin_orbit_eV_per_atom": -0.142, "band_gap_with_spin_orbit_eV": 0.0, "states_at_fermi_level_with_spin_orbit_per_eV_per_atom": 0.63, "dimensions_of_bonding": 3, "is_polar": false, "nearest_neighbours_Å": {"Ni–Ni": 2.48, "Fe–Ni": 2.49, "Ni–Pt": 2.58}, "neighbours": {"Fe1": "6 Ni (4 at 2.49 and 2 at 2.63 Å), 4 Fe at 2.57 Å and 2 Pt at 2.60 Å [cuboctahedron]", "Fe2": "7 Ni at 2.49 to 2.57 Å, 4 Fe (2 at 2.50 and 2 at 2.57 Å) and 1 Pt at 2.59 Å [cuboctahedron]", "Ni1": "8 Fe (4 at 2.49 and 4 at 2.54 Å) and 4 Ni at 2.55 Å [cuboctahedron]", "Ni2": "8 Fe (4 at 2.49 and 4 at 2.52 Å) and 4 Ni (2 at 2.54 and 2 at 2.55 Å) [cuboctahedron]", "Ni3": "2 Ni at 2.48 Å, 8 Fe (2 at 2.52, 4 at 2.57 and 2 at 2.63 Å) and 2 Pt at 2.58 Å [cuboctahedron]", "Pt": "4 Ni at 2.58 Å and 8 Fe (4 at 2.59 and 4 at 2.60 Å) [cuboctahedron]"}, "shortest_distances_of_other_pairs_Å": {"Pt–Pt": 3.6}, "lowest_mixture_of_other_formulas": [{"formula": "FeNi", "space_group": "P4/mmm", "share_of_atoms": 0.667, "formation_energy_eV_per_atom": -0.105, "structure_is_from": "the Materials Project"}, {"formula": "Fe2NiPt", "space_group": "P4/mmm", "share_of_atoms": 0.333, "formation_energy_eV_per_atom": -0.246, "structure_is_from": "Alexandria"}], "energy_above_that_mixture_meV_per_atom": 8}, "structure": {"cell": {"a": 3.6, "b": 10.798, "c": 7.189}, "sites": [["Fe", "4k", 0, 0, 0.2392], ["Fe", "8n", 0, 0.3304, 0.2445], ["Ni", "2b", 0.5, 0, 0], ["Ni", "4i", 0, 0.1669, 0], ["Ni", "4j", 0, 0.171, 0.5], ["Pt", "2c", 0.5, 0, 0.5]], "relaxed_in": "r²SCAN", "before_relaxation": {"source": "a calculated one from the Alexandria database", "space_group": "Cmmm", "cell": {"a": 3.596, "b": 10.811, "c": 7.27}, "sites": [["Fe", "4k", 0, 0, 0.2401], ["Fe", "8n", 0, 0.3306, 0.2449], ["Ni", "2b", 0.5, 0, 0], ["Ni", "4i", 0, 0.167, 0], ["Ni", "4j", 0, 0.1712, 0.5], ["Pt", "2c", 0.5, 0, 0.5]]}}, "notes_on_the_results": {"notes": ["The relaxed crystal is itself among the listed phases, one from Alexandria."]}, "run_times": {"relaxation_and_ground_state": ["The learned potential PET-OMat, first guess at the structure, which DFT may not use (12 atoms): 10 s on 4 vCPUs (AMD EPYC).", "r²SCAN single point, 8 runs (12 atoms): from 15 s (80 k-points, spin-polarised) to 30 s (240 k-points, spin-polarised, light settings) on 4 vCPUs (AMD EPYC), summing to 3.4 min.", "r²SCAN single point, 24 runs (spin-polarised): from 11 s (12 atoms, 320 k-points, light settings) to 52 s (24 atoms, 384 k-points) on 16 vCPUs (AMD EPYC), summing to 10 min.", "r²SCAN relaxation, 6 runs (spin-polarised): from 19 s (12 atoms, 288 k-points, 5 steps) to 66 s (24 atoms, 384 k-points, 4 steps) on 16 vCPUs (AMD EPYC), summing to 4.5 min.", "r²SCAN single point with band energies (12 atoms, 750 k-points, bands at 275 k-points, spin-polarised): 50 s on 16 vCPUs (AMD EPYC).", "r²SCAN single point with density of states (12 atoms, 144 k-points, 1,152-point k-mesh for the density of states, spin-polarised): 24 s on 16 vCPUs (AMD EPYC).", "r²SCAN+SOC single point with density of states (12 atoms, 144 k-points, 1,152-point k-mesh for the density of states): 49 s on 16 vCPUs (AMD EPYC).", "Together these used 4.7 vCPU-hours."]}}